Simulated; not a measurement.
{"formula": "CrF3", "space_group": "P4/mbm", "property": "magnetic ordering temperature, exchange couplings and magnons", "method": {"name": "r²SCAN+U (U = 1 eV on Cr) fit to collinear orders' energies, with a classical Monte Carlo", "program": "The DFT code and UppASD 6.0.2", "known_error": "On oxides and fluorides with a U it was mostly too low, and came within a quarter of the measured ordering temperature for 7 of 9 in our first test but only 1 of 11 in a second, where it gave 0.1 to 2 times the measured one, and it was far too high for a ferromagnetic iodide."}, "notes": ["The couplings are from the energies of collinear orders, with the relaxed crystal held. 17 runs were made, in cells of up to 32 atoms. The k-meshes have 27 to 90 points.", "The magnons are from linear spin-wave theory without anisotropy.", "The Curie–Weiss temperature is much rougher than an ordering temperature, and can have the wrong sign where couplings compete.", "A coupling's neighbours are the number of such pairs that an atom of its first site has, on average.", "With the same couplings, quantum spins S would have mean-field and Curie–Weiss temperatures (S + 1)/S times as large as these classical ones.", "With a U the couplings and magnons may still be too strong. Classical spins order too low, which can hide that in the temperature.", "The remaining notes are on the crystal's structure and ground state.", "In our tests on five chlorides and bromides, the gap in r²SCAN with a U was up to 1.5 eV too narrow. We have tested no fluoride, whose gap may be several eV too narrow.", "r²SCAN+U can choose the wrong magnetic order, or give one to a crystal that really has none."], "structure": {"cell": {"a": 5.25, "c": 3.806}, "sites": [["Cr", "2a", 0, 0, 0], ["F", "2b", 0, 0, 0.5], ["F", "4g", 0.1914, 0.6914, 0]], "relaxed_in": "r²SCAN+U (U = 1 eV on Cr)", "starting_structure": "a guess, made by putting other elements into another crystal's structure, and relaxing or resizing it with learned potentials"}, "values": {"neel_temperature_K": 103, "mean_field_temperature_K": 149, "curie_weiss_temperature_K": -150, "model_keeps_the_order": true, "magnon_bandwidth_meV": 26, "fastest_magnon_speed_km_per_s": 11, "slowest_magnon_speed_km_per_s": 7.3, "mean_spins_with_what_they_induce_μB": {"Cr": 3.0}, "chief_couplings": [{"pair": "Cr–Cr", "distance_Å": 3.71, "neighbours": 4, "spins": "opposed", "J_meV": -4.6}, {"pair": "Cr–Cr", "distance_Å": 3.81, "neighbours": 2, "spins": "opposed", "J_meV": -10.2}, {"pair": "Cr–Cr", "distance_Å": 5.32, "neighbours": 8, "spins": "parallel", "J_meV": -0.05}, {"pair": "Cr–Cr", "distance_Å": 7.42, "neighbours": 4, "spins": "parallel", "J_meV": 0.1}]}, "measured": ["Measured on CrF3 (R-3c): Curie-Weiss temperature -124 K.", "Measured on CrF3 (VF3 type, R-3c): Néel temperature 69.8 K (canted antiferromagnet)."], "ground_state": {"method": "r²SCAN+U", "program": "dft", "energy_above_hull_meV_per_atom": 22, "magnetic_order": "antiferromagnetic"}, "notes_on_the_results": {"notes": ["They are fitted to E = −Σ J e·e over pairs of unit vectors, so a positive J favours parallel spins. There are 6 couplings, out to 7.4 Å, which take in those of longer bonds. Of the couplings, 2 are too small to tell from none, and taken as none. The fit misses the energies by 0.05 meV per spin, where those energies span 39 meV per spin.", "All of one atom's couplings add up to: Cr +38.6 meV. In such a sum each counts as positive where it favours this order. In the model, parallel spins lie 39 meV per spin above this order, with the structure held.", "In the model this order is stable against every small turn, so no spiral, canting or other order lies lower.", "The remaining notes are on the crystal's structure and ground state.", "The crystal lies 22 meV per atom above another structure of this formula, a measured one (COD 2102652) in space group R-3c."]}, "run_times": {"this_property": ["r²SCAN+U single point, 15 runs (spin-polarised): from 6 s (8 atoms, 90 k-points) to 21 s (32 atoms, 3×3×3 k-mesh) on 4 vCPUs (AMD EPYC), summing to 2.9 min.", "r²SCAN+U single point, 2 runs (32 atoms, 32 k-points, spin-polarised): 11 to 13 s each on 16 vCPUs (AMD EPYC).", "UppASD, classical Heisenberg Monte Carlo temperature scan with the model's ground state and spin waves (4 spins and 36 couplings per cell, supercells of some thousands of spins): 20 s on 16 vCPUs (AMD EPYC).", "Together these used 23 vCPU-minutes."]}}